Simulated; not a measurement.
{"formula": "In4Te3", "space_group": "Pnnm", "property": "core-level shift in X-ray photoemission", "of": {"line": "Te 3d", "reference": "NiTe₂, in space group 164"}, "method": {"name": "r²SCAN without spin–orbit coupling, with a core electron taken out of one atom in a supercell of 84 atoms, and the valence electrons relaxed (ΔSCF). Our own script subtracts the reference crystal's result", "program": "VASP 6.6.1, with our DFT code and pydefect 0.10.1 for a charged supercell's images", "known_error": "In our tests on 31 lines of mostly covalent crystals with a gap and no oxygen or halogen, it missed the measured shifts by 0.3 eV on average, usually too high, and by about 0.9 in diamond, AlN and ZnS, while in ionic oxides most shifts were about 1 eV too high."}, "notes": ["The hole leaves the supercell charged. The screening part includes a correction of +0.09 eV for its periodic images, with the electrons' permittivity of 15.6 to 19.2 that our DFT code gives in r²SCAN.", "Counted from the valence band's top, as the known error's measurements of such crystals are too, a shift tells as much of that top as of the atom's charge. Counted from the Fermi level, as most spectra are, the line would lie higher by up to that top's real distance from the conduction band. The top is r²SCAN's, whose error differs between kinds of state, so a small shift between two crystals with unlike tops may be the functional's.", "If the valence band's top is mainly of the p states of Te, spin–orbit coupling would raise it, and the shift with it, by tenths of an eV.", "The sites of Te are numbered as the structure lists them, and a value without a site is the mean over its atoms.", "A positive shift is a higher binding energy than the reference's. The initial-state part is from the level's depth in the ground state, and the screening part is positive where the hole is screened less well than in the reference. Satellites, vibrations and surfaces are left out.", "The level's depth is from the crystal's own cell, and the screening part from two runs of the supercell with the same settings, with the hole and without. There the hole's atom is a species of its own, and the others may have softer PAW files.", "The reference was calculated at its measured structure."], "caution": "The crystal's structure or ground state is in some doubt; see the notes after the results.", "values": {"binding_energy_from_the_valence_band_top_eV": 572.5, "binding_energy_shift_eV": -0.12, "initial_state_part_eV": -0.69, "screening_part_eV": 0.57, "binding_energy_from_the_valence_band_top_by_site_eV": {"Te1": 572.38, "Te2": 572.61, "Te3": 572.5}, "binding_energy_shift_by_site_eV": {"Te1": -0.24, "Te2": -0.01, "Te3": -0.12}, "initial_state_part_by_site_eV": {"Te1": -0.82, "Te2": -0.59, "Te3": -0.68}, "screening_part_by_site_eV": {"Te1": 0.58, "Te2": 0.58, "Te3": 0.56}, "counted_from": "the valence band's top", "reference_counted_from": "the Fermi level"}, "structure": {"cell": {"a": 12.838, "b": 15.713, "c": 4.454}, "sites": [["In", "4g", 0.0257, 0.1852, 0], ["In", "4g", 0.1063, 0.4292, 0], ["In", "4g", 0.1456, 0.0375, 0], ["In", "4g", 0.1554, 0.7145, 0], ["Te", "4g", 0.3525, 0.4241, 0], ["Te", "4g", 0.3598, 0.0961, 0], ["Te", "4g", 0.3628, 0.7758, 0]], "relaxed_in": "r²SCAN+rVV10", "starting_structure": "a measured one from the Crystallography Open Database"}, "ground_state": {"method": "r²SCAN+rVV10", "program": "our DFT code", "energy_above_hull_meV_per_atom": 0, "magnetic_order": "none"}, "notes_on_the_results": {"notes": ["The remaining notes are on the crystal's structure and ground state.", "The ground state's band edges weren't searched for again with spin–orbit coupling, so its gap with that may be too wide.", "In r²SCAN+rVV10, a gap as narrow as this crystal's is often half the real one, or less."]}, "run_times": {"this_property": ["Our DFT code, r²SCAN DFPT permittivity and Born charges with their ground state (28 atoms, 48 k-points, 144-point k-mesh for the density and further k-points of its own for the field's response): 5.6 min on 16 vCPUs (AMD EPYC).", "pydefect, image-charge correction: 1 s on 4 vCPUs (AMD EPYC).", "Its runs, timed or not, include those on its reference."]}}